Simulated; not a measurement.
{"formula": "Rh4Sn5", "space_group": "Fmmm", "property": "orbital make-up of the electronic states", "method": {"name": "r²SCAN, with Löwdin's projections of the states", "program": "our DFT code", "known_error": "In our tests on 61 crystals, our DFT code and VASP agreed within 0.05 eV on a centre and 1 point on a share nine times in ten, but another choice of orbitals often changes a share by 10 to 60% of itself, and typically moves a centre by 0.1 eV, or by 0.3 for an early metal's d and 0.7 for a metal's p."}, "notes": ["Our DFT code projects the states on free atoms' orbitals, made orthogonal by Löwdin's method, and our own script averages over energy, so counts and shares are approximate.", "A shell's centre is the mean energy of the middle 80% of its filled states, over all its element's atoms, and its marks are the means around their 10% and 90% points. Its count includes its share of the bonds, so a formally empty shell has one too.", "Energies are from the Fermi level, and states are counted down to −12 eV, or −17 for Sn 5s and Sn 5p. A shell may have gaps between its marks, so its centre is a mean and needn't be a level. Weight in a distant band can pull a mark far out, and the centre too.", "Densities of states are of both spins, and are converged to about 5%, except beside narrow peaks and in dips. Those at the Fermi level are averaged over about 0.1 eV, so beside a steep edge they take in its tail.", "The rest of the states lies in shells that aren't named, such as most elements' outer s, or in no orbital, as between the atoms. Most metals' empty p shells aren't projected on, so their neighbours' counts and shares take in part of that weight.", "These states are calculated without spin–orbit coupling, which would split Sn 5p."], "caution": "The crystal's structure or ground state is in some doubt; see the notes after the results.", "values": {"filled_shells": {"Rh 4d": {"electrons_per_atom": 8.4, "centre_eV": -2.61, "lower_mark_eV": -4.8, "upper_mark_eV": -0.9}, "Sn 5s": {"electrons_per_atom": 1.4, "centre_eV": -7.53, "lower_mark_eV": -9.9, "upper_mark_eV": -2.6}, "Sn 5p": {"electrons_per_atom": 2.4, "centre_eV": -3.57, "lower_mark_eV": -7.5, "upper_mark_eV": -0.8}}, "states_at_the_fermi_level_per_eV_per_atom": 0.33, "mean_states_per_eV_per_atom_in_ranges_from_the_fermi_level": {"−1.5 to 0 eV": 0.87, "−0.3 to 0 eV": 0.42, "0 to 0.3 eV": 0.31, "0 to 1.5 eV": 0.4}, "shares_at_the_fermi_level_percent": {"Rh 4d": 47, "Sn 5p": 41, "Sn 5s": 7, "the rest": 5}, "states_at_the_fermi_level_per_eV_per_atom_of_its_element": {"Rh 4d": 0.35, "Sn 5s": 0.043, "Sn 5p": 0.25}}, "structure": {"cell": {"a": 5.661, "b": 9.632, "c": 25.737}, "sites": [["Rh", "8f", 0.25, 0.25, 0.25], ["Rh", "8i", 0, 0, 0.0855], ["Rh", "16j", 0.25, 0.25, 0.0815], ["Sn", "8h", 0, 0.162, 0], ["Sn", "8i", 0, 0, 0.284], ["Sn", "8i", 0, 0, 0.4068], ["Sn", "16m", 0, 0.17, 0.1656]], "relaxed_in": "r²SCAN", "starting_structure": "a calculated one from the Open Quantum Materials Database"}, "ground_state": {"method": "r²SCAN", "program": "our DFT code", "energy_above_hull_meV_per_atom": 44, "magnetic_order": "none"}, "notes_on_the_results": {"notes": ["Within 1.5 eV of the Fermi level the density of states, per eV and atom and averaged over about 0.1 eV, is highest (1.56) at −1.15 eV. It stays above half of that from −1.83 to −0.58 eV, which reaches beyond those 1.5 eV. Within 1.5 eV of the Fermi level it is lowest (0.31) at +0.10 eV.", "The remaining notes are on the crystal's structure and ground state.", "Learned potentials relaxed some other structures of this formula and put them higher, and DFT didn't calculate them, so one may still be lower."]}, "run_times": {"this_property": ["Our DFT code, r²SCAN single point with density of states (18 atoms, 8×8×8 k-mesh, 14×14×14 k-mesh for the density of states): 3.7 min on 16 vCPUs (Intel Xeon)."]}}